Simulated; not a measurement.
{"formula": "Gd5Y3O12", "space_group": "I2_12_12_1", "property": "piezoelectric response", "method": {"name": "r²SCAN, from the Berry phases and stresses of strained cells, the Born charges and the vibrations at Γ, at 0 K, with those charges from Berry phases, and with the electronic permittivity in HSE06, in its magnetic order", "program": "dft", "known_error": "In our tests of r²SCAN on three crystals like wurtzite, d₃₃ was 2 to 20% from the measured one, and a soft crystal's coefficients, or those whose electrons' and atoms' parts largely cancel, can be much further off; none of those tests was on a magnet."}, "notes": ["Perturbation theory here doesn't take r²SCAN with spin, so the electronic permittivity, on which k² and g rest in part, is HSE06's. In our tests HSE06's electronic permittivity was 5% below the measured one in MnO, and 7 to 25% below PBEsol+U's in four oxides.", "The coefficients are the independent ones of one domain, in Voigt's notation, with x along a and y in the plane of a and b. e is for a held strain, and d for a free crystal.", "The remaining notes are on the crystal's structure and ground state.", "The gap in r²SCAN is typically 20 to 30% too narrow, by our tests.", "r²SCAN can choose the wrong magnetic order, or give one to a crystal that really has none."], "caution": "Some of these results are doubtful; see the notes after them.", "values": {"largest_longitudinal_e_C_per_m2": 0.0, "largest_longitudinal_d_pC_per_N": 0.0, "largest_shear_d_pC_per_N": 0.1, "size_of_hydrostatic_d_pC_per_N": 0.0, "largest_longitudinal_g_mV_m_per_N": 0.1, "largest_thickness_coupling_k2_percent": 0.0, "largest_shear_thickness_coupling_k2_percent": 0.0, "largest_clamped_film_e31f_C_per_m2": 0.0, "largest_harvesting_figure_GPa": 0.0, "e_C_per_m2": {"e14": 0.0, "e25": 0.0, "e36": 0.0}, "d_pC_per_N": {"d14": 0.1, "d25": 0.0, "d36": 0.0}, "elastic_constants_GPa": {"C11": 211, "C12": 110, "C13": 110, "C22": 213, "C23": 110, "C33": 213, "C44": 68.8, "C55": 68.8, "C66": 69.2}}, "structure": {"cell": {"a": 10.723, "b": 10.728, "c": 10.736}, "sites": [["Gd", "4a", 0.0322, 0, 0.25], ["Gd", "4b", 0.25, 0.4686, 0], ["Gd", "4b", 0.25, 0.9676, 0], ["Gd", "4c", 0, 0.25, 0.0316], ["Gd", "4c", 0, 0.25, 0.5331], ["Y", "4a", 0.5329, 0, 0.25], ["Y", "8d", 0.2488, 0.2498, 0.7507], ["O", "8d", 0.1088, 0.3497, 0.8779], ["O", "8d", 0.1113, 0.1528, 0.3788], ["O", "8d", 0.1195, 0.1092, 0.6536], ["O", "8d", 0.1216, 0.3893, 0.1522], ["O", "8d", 0.1518, 0.3792, 0.6122], ["O", "8d", 0.1525, 0.1214, 0.1103]], "relaxed_in": "r²SCAN", "starting_structure": "a calculated one from the Materials Project"}, "ground_state": {"method": "r²SCAN", "program": "dft", "energy_above_hull_meV_per_atom": 0, "magnetic_order": "ferrimagnetic", "kind_of_order_is_decided_in_this_method": false}, "notes_on_the_results": {"notes": ["The longitudinal e is largest in size along (x, y, z) = (0.58, 0.58, 0.58), at 0.00 C/m². Of that, −0.01 comes from the electrons with the atoms held, and +0.01 from the atoms' shifts.", "A plate's most nearly longitudinal thickness vibration has a coupling k² of under 0.1%, however the plate is cut. A shear thickness vibration's k² is under 0.1% in any cut.", "In a film that its substrate holds in the plane, the transverse coefficient e₃₁,f, which is the charge on its faces for a stretch in the plane, is up to 0.00 C/m² in size, with the film's normal along a. The harvesting figure e₃₁,f²/ε is under 0.1 GPa.", "In size, the largest longitudinal d is 0.0 pC/N, along (x, y, z) = (0.58, 0.58, 0.58). The largest voltage coefficient g of a plate with electrodes on its faces, which is d over the free crystal's permittivity, both along its normal, is 0.1 mV m/N, along (x, y, z) = (0.58, 0.58, 0.58). The largest shear coefficient of any cut is 0.1 pC/N in size, with the field along a, and the shear in the plane normal to the field. The crystal isn't polar, so an equal pressure on all sides gives no polarisation.", "No total e here reaches 0.1 C/m², and two programs' values can differ by 0.02 C/m², so e and the figures that follow from it are rough.", "For comparison, the crystal was relaxed again and calculated wholly in PBEsol. Its volume there is 2.1% smaller. That gives a largest longitudinal e of 0.00 C/m² and d of 0.0 pC/N. That relaxation, and any run in PBEsol with phonons or Berry phases, count in this record's times, but not in its values.", "The remaining notes are on the crystal's structure and ground state.", "The magnetic order is undecided, since the lowest states are too close to rank with confidence."]}, "run_times": {"this_property": ["r²SCAN finite-difference Γ-point phonons with their ground state (40 atoms, 3×3×3 k-mesh, spin-polarised): 48 min on 16 vCPUs (AMD EPYC).", "r²SCAN single point with Berry-phase polarisation, 68 runs (40 atoms, 3×3×3 k-mesh, spin-polarised): 5.0 to 11 min each on 16 vCPUs (AMD EPYC), summing to 7.8 h.", "HSE06 single point (40 atoms, 4 k-points, spin-polarised): 2.0 min on 16 vCPUs (AMD EPYC).", "HSE06 DFPT permittivity and Born charges with their ground state (40 atoms, 4 k-points, spin-polarised): 20 min on 32 vCPUs (AMD EPYC).", "PBEsol single point, 2 runs (40 atoms, spin-polarised): 32 s (3×3×3 k-mesh) and 53 s (72 k-points) on 16 vCPUs (AMD EPYC).", "PBEsol relaxation (40 atoms, 3×3×3 k-mesh, spin-polarised, 6 steps): 48 s on 16 vCPUs (AMD EPYC).", "PBEsol single point with band energies, 3 runs (40 atoms, 72 k-points, spin-polarised): from 69 s (bands at 15 k-points) to 99 s (bands at 39 k-points) on 16 vCPUs (AMD EPYC), summing to 4.3 min.", "PBEsol DFPT Γ-point phonons, permittivity and Born charges with their ground state (40 atoms, 3×3×3 k-mesh, spin-polarised): 2.9 h on 16 vCPUs (AMD EPYC).", "PBEsol single point with Berry-phase polarisation (40 atoms, 3×3×3 k-mesh, spin-polarised): 14 min on 4 vCPUs (AMD EPYC).", "PBEsol single point with Berry-phase polarisation, 6 runs (40 atoms, 3×3×3 k-mesh, spin-polarised): 3.5 to 5.4 min each on 16 vCPUs (AMD EPYC), summing to 28 min.", "Together these used 206 vCPU-hours."]}}